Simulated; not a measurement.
{"formula": "CaAl2Cl8", "space_group": "I4_1/acd", "property": "orbital make-up of the electronic states", "method": {"name": "r²SCAN+rVV10, with Löwdin's projections of the states", "program": "our DFT code", "known_error": "In our tests on 61 crystals, our DFT code and VASP agreed within 0.05 eV on a centre and 1 point on a share nine times in ten, but another choice of orbitals often changes a share by 10 to 60% of itself, and typically moves a centre by 0.1 eV, or by 0.3 for an early metal's d and 0.7 for a metal's p."}, "notes": ["Our DFT code projects the states on free atoms' orbitals, made orthogonal by Löwdin's method, and our own script averages over energy, so counts and shares are approximate.", "A shell's centre is the mean energy of the middle 80% of its filled states, over all its element's atoms, and its marks are the means around their 10% and 90% points. Its count includes its share of the bonds, so a formally empty shell has one too.", "Energies are from the valence-band top, and states are counted down to −17 eV. A shell may have gaps between its marks, so its centre is a mean and needn't be a level. Weight in a distant band can pull a mark far out, and the centre too.", "The shares of the highest filled and the lowest empty state are means over any states that are degenerate with them. Those within 0.3 eV can differ, since a flatter band nearby can outweigh that state.", "The empty d shell of Ca is projected on for the shares, and not for the counts.", "The d shell of Ca is wide enough to take in part of the neighbours' states, so its weight in the filled states can be too high.", "The remaining notes are on the crystal's structure and ground state.", "A real form can lie above another if it is made at high pressure or temperature. DFT can also misrank two forms, as r²SCAN puts rutile above anatase, and hcp Co above bcc.", "The gap of a halide in r²SCAN+rVV10 is typically 25 to 35% too narrow, by our tests."], "caution": "Some of these results are doubtful; see the notes after them.", "values": {"filled_shells": {"Al 3p": {"electrons_per_atom": 1.5, "centre_eV": null, "lower_mark_eV": null, "upper_mark_eV": -1.8}, "Cl 3p": {"electrons_per_atom": 5.5, "centre_eV": -1.43, "lower_mark_eV": -3.2, "upper_mark_eV": -0.3}}, "shares_within_0.3_eV_of_the_valence_band_top_percent": {"Cl 3p": 98, "the rest": 1}, "shares_within_0.3_eV_of_the_conduction_band_bottom_percent": {"Ca 3d": 49, "Cl 3p": 8, "Al 3p": 2, "the rest": 41}, "shares_of_the_highest_filled_state_percent": {"Cl 3p": 99}, "shares_of_the_lowest_empty_state_percent": {"Cl 3p": 11, "the rest": 88}}, "structure": {"origin_choice": 2, "cell": {"a": 11.279, "c": 19.433}, "sites": [["Ca", "8a", 0, 0.25, 0.375], ["Al", "16e", 0.0248, 0, 0.25], ["Cl", "32g", 0.0866, 0.0288, 0.8386], ["Cl", "32g", 0.0913, 0.1228, 0.0066]], "relaxed_in": "r²SCAN+rVV10", "starting_structure": "a calculated one from the Materials Project"}, "ground_state": {"method": "r²SCAN+rVV10", "program": "our DFT code", "energy_above_hull_meV_per_atom": 9, "magnetic_order": "none"}, "notes_on_the_results": {"notes": ["Part of Al 3p lies far down, among the s bands, which pull its lower mark down to −13.8 eV, and can pull its centre too, which comes out at −7.22 eV, so neither is given as a value.", "The rest of the states lies in shells that aren't named, such as most elements' outer s, or in no orbital, as between the atoms. At the conduction-band bottom it is so large that the named shells are a poor description. Most metals' empty p shells aren't projected on, so their neighbours' counts and shares take in part of that weight.", "The remaining notes are on the crystal's structure and ground state.", "Another structure of this formula, one built by analogy with a form of SrAl₂Cl₈, in space group P2/c, lies 7 meV per atom below the crystal."]}, "run_times": {"this_property": ["Our DFT code, r²SCAN+rVV10 single point with density of states, 2 runs (44 atoms, 3×3×3 k-mesh, 6×6×6 k-mesh for the density of states): 82 s to 1.7 min each on 16 vCPUs (AMD EPYC).", "Of these, the runs added for the analysis of the shells (methods run: r²SCAN+rVV10) used 22 vCPU-minutes.", "Of these, the runs added for the analysis of the band edges (methods run: r²SCAN+rVV10) used 27 vCPU-minutes.", "A calculation may also rest on runs that weren't added for it."]}}